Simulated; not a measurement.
{"formula": "Sm2Ru3Sn5", "space_group": "I-43m", "property": "Bader charges", "method": {"name": "r²SCAN, with Bader's analysis of the density", "program": "our DFT code", "known_error": "In our tests on ten compounds of lanthanides with 4f in the core, our DFT code's charge on the lanthanide was 0.03 to 0.08 e higher than VASP's, and no other element's differed by more."}, "notes": ["Sites are numbered by element in the order of the structure's list, and are given only where an element's atoms differ by 0.05 e or more.", "A Bader charge is not an oxidation state: in a salt it's usually smaller, and in an alloy it also counts how the atoms share the space.", "Our own script averages the atoms' charges, and gives any maximum of the density on a bond between two like atoms of a non-metal or metalloid to those atoms.", "Electrons between the atoms, as in an electride, count as an atom's unless the density has a maximum there.", "The values leave out spin–orbit coupling.", "The remaining notes are on the crystal's structure and ground state.", "Sm is calculated as trivalent, with its 4f electrons held in the core, so their moment and levels are left out. Its PAW file is pslibrary's, regenerated with an added f projector that was set by agreement with VASP.", "The ground state's values with spin–orbit coupling are our DFT code's without it, plus the changes that VASP finds in r²SCAN, since our DFT code can't add it with our PAW files that hold 4f electrons in the core."], "caution": "The crystal's structure or ground state is in some doubt; see the notes after the results.", "structure": {"cell": {"a": 9.502}, "sites": [["Sm", "8c", 0.1999, 0.1999, 0.1999], ["Ru", "12e", 0.3497, 0, 0], ["Sn", "8c", 0.3841, 0.3841, 0.3841], ["Sn", "12d", 0.25, 0.5, 0]], "relaxed_in": "r²SCAN", "starting_structure": "a calculated one from the Open Quantum Materials Database"}, "values": {"mean_charges_e": {"Sm": 1.46, "Ru": -0.91, "Sn": -0.04}, "charges_of_unlike_sites_e": {"Sn1": -0.14, "Sn2": 0.03}, "mean_basin_volumes_Å3": {"Sm": 18.8, "Ru": 20.6, "Sn": 23.0}}, "ground_state": {"method": "r²SCAN", "program": "our DFT code", "energy_above_hull_meV_per_atom": 7, "magnetic_order_without_4f_moments": "ferromagnetic", "kind_of_order_is_decided_in_this_method": false}, "notes_on_the_results": {"notes": ["The remaining notes are on the crystal's structure and ground state.", "Learned potentials relaxed some other structures of this formula and put them higher, and DFT didn't calculate them, so one may still be lower.", "The magnetic order is undecided, since the lowest states are too close to rank with confidence. DFT often gives a metal weak moments, outside its 4f shells, that the real one lacks, so this one's may not be real. In the real crystal, ordered 4f spins can induce such weak moments, and set their order."]}, "run_times": {"this_property": ["Our DFT code, r²SCAN single point with Bader charges (20 atoms, 6×6×6 k-mesh, spin-polarised): 90 s on 16 vCPUs (AMD EPYC)."]}}